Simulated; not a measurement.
{"film": "amorphous InGaZnO₄ of low density (4.75 g/cm³)", "defect": "two H in an oxygen vacancy", "method": "Plane-wave PAW DFT in VASP 6.6.1, with the potentials In_d, Ga_d_GW, Zn, O and H, at 450 eV, in a periodic amorphous cell of about 72 metal atoms, made self-consistent at the one k-point (¼, ¼, ¼). Each run begins with a rough one in PBEsol, which in a charged cell gives a BRMIX warning, as it starts from neutral atoms. Every run is a single point at a structure that r²SCAN relaxed in our DFT code, in a cell that a learned potential had quenched. A defect's structure is a minimum from a search about one site. It needn't be the lowest there, nor its charge the stable one. The cell has one defect for about 100 O, and a uniform background cancels any charge. Its O are matched to the perfect film's by the least movement, which also names any vacant site, and a distance from the defect is from the nearest of that site and its H. r²SCAN and LAK are meta-GGAs, and HSE06 is a screened hybrid. A quadrupole coupling, as NMR sees it, is C_Q = eQV_zz/h, where V_zz is the largest principal value in size of the electric field gradient at the nucleus, with the atoms at rest and no spin. η is that tensor's asymmetry, from 0 to 1, and near 1 the sign of C_Q means little. Q is 2.85783 for ²H, −25.58 for ¹⁷O, 772 for ¹¹⁵In, 107 for ⁷¹Ga and 122 for ⁶⁷Zn, in mb (Pyykkö, Mol. Phys. 116, 1328, 2018), the last good to 8%. The cores are frozen, so their polarisation is left out. The atoms described are any H, any hydroxyl's O, the nearest metal to any H on metal and, where electrons are trapped, the nearby metal or pair of metals whose spheres gain most s electrons in r²SCAN. Beside an H, those must also match the metals that hold the electrons in our DFT code. If that leaves no O or no metal, the most changed one is added, which is that within 4 Å whose 1s level the defect moves most, up or down. In, Ga and Zn count as bonded to O within 2.65, 2.35 and 2.5 Å, and to H within 2.45, 2.2 and 2.25, and H to O within 1.3.", "film's_making": "The film is modelled by 8 cubic, periodic and stoichiometric cells of 168 atoms, with no surface and no hydrogen of their own. A learned potential cooled each from a melt, at 10 K/ps from 1,900 to 700 K, in a swollen box that it then released, which left it less dense, with wider voids. r²SCAN relaxed the cells to zero pressure, though a cube keeps a shear stress of about 1 GPa, and aged them: it put a vacancy (neutral, and +2) or a proton at each O, or a hydride beside each metal atom, relaxed, undid that and relaxed again, and kept any form that was over 0.04 eV lower with no O–O or metal–metal bond. A wider search can still find lower ones. A sputtered or ALD film isn't made so, and its structure may differ.", "known_errors": "Against PySCF's r²SCAN with all electrons in 11 small molecules, the gradients at In, Ga and Zn were on average 10 to 12% too small with the usual potentials, and 2 to 4% with semicore ones, which free the next s and p shells. With either they were about 4% too small at O, and 3% too large at H. In four cells of amorphous InGaZnO₄, semicore potentials raised In's by 10%, Ga's by 9% and Zn's by 4%. No value here is corrected for that. In five defects' cells with the usual potentials, a cutoff of 600 eV or four k-points moved an element's in r²SCAN by under 1% on average. No larger cell was tried, and no second code has repeated a film.", "lab_check": "Against seven measured couplings of Zn, Ga and O in crystalline oxides and hydroxides, r²SCAN's median miss was 20%, which misses our bar of 15%, LAK's 20% and HSE06's 18%. r²SCAN's were 20 to 26% too small at three Ga, 43% at the one Zn, and up to 17% too large at three O. With semicore potentials, which we tried afterwards, its median miss was 18%. We found none at In or H, or in a film.", "series": "Quadrupole couplings: pairs of H in oxygen vacancies in amorphous InGaZnO₄ of low density (4.75 g/cm³)", "cell": {"name": "cell 2, site 135", "atoms_with_no_defect": "In24 Ga24 Zn24 O96", "side_Å": 13.91, "film's_density_g/cm³": 4.75}, "charge": "+2", "hydrogen_is": "one H on metal and a hydroxyl", "metals_about_the_vacant_site_in_the_perfect_film": "GaZn2", "atoms_within_4_Å_of_the_defect_or_described_below,_by_their_numbers_in_this_cell,_xyz_in_Å": "the vacant site: 0.28 0.09 0.21; H 167: 0.00 0.00 0.00; H 168: -1.30 2.41 -2.40; O 80: -0.47 2.24 -1.87; Ga 38: -0.03 0.36 -1.53; O 149: -2.68 2.44 -3.22; Zn 59: -1.82 0.08 1.64; Zn 56: -2.69 0.52 -3.42; O 108: -2.85 3.27 -0.44; In 9: -0.66 3.00 0.20; O 75: -1.60 -0.46 -2.19; Ga 43: -3.96 2.98 -1.94; Ga 33: -2.44 3.64 -4.62; Ga 25: 1.48 2.66 -2.72; Zn 55: 2.66 1.46 0.83; O 79: 1.40 2.70 0.04; O 99: 1.51 0.73 -2.45; O 120: -2.78 -1.15 0.66; O 138: -1.69 1.97 1.72; O 112: -1.08 2.92 -5.64; Ga 47: -2.61 -1.67 -1.18; O 88: 2.87 0.18 2.34; O 81: 1.46 4.48 -2.36; O 147: 3.67 0.35 -0.40; O 105: -2.33 5.39 -4.21; O 93: 1.64 2.61 -4.56; O 90: -1.54 -0.23 3.47; O 130: -1.95 -3.27 -0.70; Ga 37: 3.36 0.70 -2.18; O 78: -0.88 5.02 0.53; O 161: -4.63 4.60 -2.37; Ga 32: 1.81 0.31 3.89", "nuclei": [{"nucleus": "²H of atom 167", "is": "an H on metal", "neighbours_(and_how_many_O_each_metal_has)": "Ga at 1.57 Å (3 O); nearest O at 2.75 and 2.95 Å", "C_Q_MHz": {"r²SCAN": 0.072, "LAK": 0.075, "HSE06": 0.073}, "η": {"r²SCAN": 0.02, "LAK": 0.02, "HSE06": 0.02}}, {"nucleus": "²H of atom 168", "is": "a hydroxyl's H", "neighbours_(and_how_many_O_each_metal_has)": "nearest O at 1.002 and 1.61 Å; its O has Ga at 1.96 Å (3 O), Ga at 2.17 Å (5 O), In at 2.22 Å (5 O)", "C_Q_MHz": {"r²SCAN": 0.186, "LAK": 0.184, "HSE06": 0.186}, "η": {"r²SCAN": 0.02, "LAK": 0.02, "HSE06": 0.02}}, {"nucleus": "¹⁷O of atom 80", "is": "a hydroxyl's O", "neighbours_(and_how_many_O_each_metal_has)": "Ga at 1.96 Å (3 O), Ga at 2.17 Å (5 O), In at 2.22 Å (5 O); H at 1.002 Å", "from_the_defect_Å": 1.0, "in_the_perfect_film": "Ga at 1.89 Å (4 O), Ga at 1.90 Å (4 O), In at 2.15 Å (5 O)", "moved_from_there_Å": 0.14, "in_the_perfect_film_in_r²SCAN": {"C_Q_MHz": 4.02, "η": 0.69}, "C_Q_MHz": {"r²SCAN": -3.78, "LAK": -3.94, "HSE06": -3.84}, "η": {"r²SCAN": 0.28, "LAK": 0.29, "HSE06": 0.26}}, {"nucleus": "⁷¹Ga of atom 38", "is": "the nearest metal to an H on metal", "neighbours": "O at 1.83, 1.89 and 1.96 Å; H at 1.57 Å; nearest metal Ga at 3.00 Å", "from_the_defect_Å": 1.57, "in_the_perfect_film": "O at 1.80, 1.86, 1.89 and 1.90 Å; nearest metal Ga at 2.79 Å", "moved_from_there_Å": 0.04, "in_the_perfect_film_in_r²SCAN": {"C_Q_MHz": 20.0, "η": 0.69}, "C_Q_MHz": {"r²SCAN": 32.3, "LAK": 32.3, "HSE06": 33.1}, "η": {"r²SCAN": 0.7, "LAK": 0.69, "HSE06": 0.71}}], "other_atoms_within_4_Å": {"columns": "the atom (and its neighbours), its distance from the defect in Å, C_Q in MHz in the perfect film in r²SCAN, the same here in r²SCAN, LAK and HSE06, and η here in r²SCAN", "rows": ["O 149 (Ga2Zn) 1.61 6.25 3.91 3.63 4.05 0.31", "Zn 59 (3 O, was 4 O) 2.45 -21.0 51.7 52.2 52.6 0.26", "Zn 56 (3 O) 2.56 55.8 54.2 54.9 54.4 0.32", "O 108 (In2GaZn) 2.65 -2.39 -2.27 -2.11 -2.38 0.64", "In 9 (5 O) 2.75 -149 198 194 212 0.63", "O 75 (Ga2Zn) 2.75 5.53 5.56 5.16 5.74 0.49", "Ga 43 (4 O) 2.76 -8.9 14.6 14.6 15.1 0.74", "Ga 33 (4 O) 2.78 16.3 -14.8 -14.8 -15.5 0.94", "Ga 25 (5 O, was 4 O) 2.81 35.1 -23.1 -23.2 -23.9 0.98", "Zn 55 (4 O) 2.81 -18.0 25.4 25.9 25.9 0.59", "O 79 (InZn2) 2.84 5.16 4.93 4.65 5.07 0.48", "O 99 (Ga3) 2.97 5.19 5.29 5.03 5.44 0.81", "O 120 (InGaZn2) 3.08 -1.35 1.74 1.65 1.81 0.51", "O 138 (InZn3) 3.11 -2.26 -2.32 -2.15 -2.50 0.55", "O 112 (Ga2Zn) 3.29 4.24 4.12 3.88 4.22 0.69", "Ga 47 (4 O) 3.32 17.8 20.2 20.3 21.2 0.74", "O 88 (InGaZn2) 3.36 2.66 3.08 2.82 3.09 0.44", "O 81 (Ga2Zn) 3.45 5.20 5.21 4.94 5.34 0.53", "O 147 (InGaZn) 3.46 4.38 4.56 4.07 4.81 0.57", "O 105 (In2Ga) 3.64 -3.47 -3.56 -3.34 -3.65 0.92", "O 93 (Ga2Zn) 3.65 5.42 5.23 4.93 5.29 0.52", "O 90 (GaZn2) 3.75 4.44 4.42 4.07 4.60 0.75", "O 130 (In2Ga) 3.87 -4.24 -4.38 -4.09 -4.52 0.87", "Ga 37 (4 O) 3.95 10.8 -16.2 -16.3 -17.1 0.82", "O 78 (In3) 3.95 4.87 4.83 4.35 5.12 0.15", "O 161 (In2Ga) 3.99 4.55 4.49 4.08 4.74 0.72", "Ga 32 (4 O) 3.99 12.5 12.4 12.5 13.0 0.68"]}, "run_times": ["r²SCAN ground state, with core levels and field gradients, in VASP, 2 runs (168 to 169 atoms): 542 to 966 s each on 16 vCPUs (AMD EPYC, Intel Xeon).", "LAK ground state, with core levels and field gradients, in VASP (169 atoms): 1,020 s on 16 vCPUs (AMD EPYC).", "HSE06 ground state, with core levels and field gradients, in VASP (169 atoms): 2,097 s on 16 vCPUs (Intel Xeon)."]}